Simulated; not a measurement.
{"formula": "MgPt6Zn8", "space_group": "R-3", "property": "plasma frequency and Fermi velocity", "method": {"name": "r²SCAN", "program": "The DFT code and BoltzTraP2 26.3.1", "known_error": "In our tests on 28 metals, its plasma frequencies missed the measured ones by 13% in the median and were mostly too high, most of all in the magnets Fe and FeSn, at 1.7 and 2.6 times the measured."}, "notes": ["BoltzTraP2 interpolated the bands from 11501 irreducible k-points. The sums over the Fermi surface are at 300 K, without spin–orbit coupling. The plasma frequency is Drude's, unscreened. All electrons are taken to have one mean free path λ, which isn't calculated. Correlations that make electrons heavier are left out."], "structure": {"cell": {"a": 7.395, "c": 15.427}, "sites": [["Mg", "3a", 0, 0, 0], ["Pt", "18f", 0.0003, 0.3392, 0.9477], ["Zn", "6c", 0, 0, 0.3339], ["Zn", "18f", 0.001, 0.3273, 0.1188]], "relaxed_in": "r²SCAN", "starting_structure": "a calculated one from the Alexandria database"}, "values": {"plasma_frequency_eV": 5.69, "rms_fermi_velocity_1e5_m_per_s": 7.64, "resistivity_times_mean_free_path_1e-16_ohm_m2": 12.1, "lowest_plasma_frequency_eV": 5.54, "highest_plasma_frequency_eV": 5.77, "resistivity_times_mean_free_path_along_best_axis_1e-16_ohm_m2": 11.8, "resistivity_times_mean_free_path_along_worst_axis_1e-16_ohm_m2": 12.9}, "ground_state": {"method": "r²SCAN", "program": "dft", "energy_above_hull_meV_per_atom": 99, "magnetic_order": "none"}, "notes_on_the_results": {"notes": ["The plasma frequency is 5.77 eV in the ab plane and 5.54 along c, with a root mean square of 5.69. On their own k-mesh, these sums have 0.34 states per eV and atom at the Fermi level.", "The resistivity times λ is 11.8 × 10⁻¹⁶ Ω m² in the ab plane and 12.9 along c, with a harmonic mean of 12.1."]}, "run_times": {"this_property": ["r²SCAN single point with band energies, 26 runs (15 atoms, 162 k-points): from 12 s (bands at 56 k-points) to 2.0 min (bands at 958 k-points) on 16 vCPUs (Intel Xeon), summing to 33 min.", "BoltzTraP2, band interpolation and Boltzmann transport, 4 runs (15 atoms, 7 bands): from 8 s (56 irreducible k-points) to 23 s (1,342 irreducible k-points) on 4 vCPUs (AMD EPYC), summing to 56 s.", "BoltzTraP2, band interpolation and Boltzmann transport, 2 runs (15 atoms, 7 bands): 35 s (3,386 irreducible k-points) and 7.8 min (11,501 irreducible k-points) on 32 vCPUs.", "Together these used 13 vCPU-hours."]}}